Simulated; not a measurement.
{"property": "capture of carriers at a defect's level", "host": "α-quartz SiO₂", "formula": "SiO2", "space_group": "P3_221", "defect": "B on a site of Si next to Ge on a site of Si", "symbol": "B_Si–Ge_Si", "level": "(0/-1)", "series": ["Capture at the levels of B_Si–Ge_Si in α-quartz SiO₂", "Capture at the (0/-1) level of B_Si in α-quartz SiO₂, alone and with a neighbouring defect", "Capture at the (0/-1) level of Ge_Si in α-quartz SiO₂, alone and with a neighbouring defect"], "method": "Every value is calculated by DFT, and not measured, in our plane-wave PAW DFT code. Each is under its method's name: the screened hybrid HSE06; DD-r²SCAN, which is r²SCAN with a share of 1/ε∞ = 0.417 of unscreened exact exchange; the middle-range hybrid HISS; or plain r²SCAN, whose gap is too narrow. The cell has 144 sites, on r²SCAN's lattice, with one mean-value k-point and smooth cutoffs centred on 510 eV (HSE06 and HISS) and 540 eV (DD-r²SCAN and r²SCAN). Each charge's start came from a search of many sites, shapes and spins in r²SCAN and HSE06, on an earlier build. HSE06 relaxed those starts. To find two states that a downhill path joins, one charge's structure is then given the other charge and relaxed. Each method relaxed both states at those spins, and followed each along the line through the minima, with closed shells kept unpolarised. Lower electronic states were searched for at both minima's structures, and not at the other points. The points take a looser SCF tolerance than the default, which moved a test's energy by under 0.2 meV. Where the carrier leaves its orbital on the defect, the difference of the two curves is extended as a straight line. Levels have Kumagai and Oba's correction (Phys. Rev. B 89, 195205), and count from that method's own band edges. The ions beyond the cell are added, as a second vibration that a point charge displaces, to the relaxation energies, Huang–Rhys factors, light, barriers and cross-sections. Cross-sections follow Alkauskas, Yan and Van de Walle (Phys. Rev. B 90, 075202), on each method's anharmonic curves. All take HSE06's electron–phonon coupling with the bands within 26 meV of the edge, uncorrected for the cell's charge, and a point charge's Sommerfeld factor at HSE06's harmonic mean mass. That analysis is by our own code. There is no spin–orbit coupling, dispersion term, vibrational entropy or narrowing of the gap by vibrations.", "lab_check": {"result": "This kind missed most of the marks that were set before it was compared with measurements. Only its levels passed. The figures are HSE06's, mostly for Si, Ge and GaN, and no gate oxide or silicon nitride was checked.", "levels": "Passed in HSE06 and DD-r²SCAN, and missed in the other two. 55 of 57 were found, and missed by 0.13 eV on average (10% of the gap), and by up to 0.67. DD-r²SCAN's missed by 0.13, HISS's by 0.18 and r²SCAN's by 0.28. Differences within a host missed by 0.14 eV, which is 90% of their mean size, though those over 0.2 eV had the right sign in 93% of pairs. The only three in oxides (Ga₂O₃ and ZnO) were all about 0.4 eV too shallow (34 to 71% of their depth). HSE06's gaps of GaN and AlN are 8% too narrow, and the other hybrids' 5 to 16% too wide. Oxides' gaps may be further off.", "relaxation_energies": "Missed. 20 were too large by 0.17 eV on average (53% of the measured mean), as an offset and not a factor, and the other hybrids' were larger still. In GaN about 0.07 eV of that comes from how the measured ones are defined. Changes within a host were good to 28%, and those over 0.1 eV had the right sign in 96% of pairs. Ten phonon energies were 37% too low, largely as they leave out the ions beyond the cell.", "light": "Missed. All 16 energies were too low, by 0.45 eV on average (17%; DD-r²SCAN's missed by 12% and HISS's by 11%) and by up to 1.3 in ZnO, though changes over 0.2 eV within a host all had the right sign. Ten widths in GaN were within 11% on average, but their order was unreliable.", "cross_sections": "Missed badly. 30 of 44 got a value. The 16 that release under three times their relaxation energy were off by a median factor of 10, and by up to 10⁵. The other 14 were off by a median factor of about 6,000, and by up to 10¹⁰ or more, nearly all too low, as were all 7 at attractive centres.", "barriers": "Missed. The cross-sections' own had a value for only 11, which missed by 0.02 eV on average, or as much as their size. Of the 16 classical barriers on the curves, 8 were under 0.1 eV, and the rest were 0.12 to 2.3 eV. So a high barrier or a small cross-section here doesn't show that the real capture is slow."}, "known_error": "A random sample, of 69 levels of 25 defects, was repeated in HSE06 in a cell about twice as large, at one k-point. In gaps over 2 eV the levels moved by 0.3% of the gap on average, the relaxation energies by 1.5% of their mean and the barriers by 5% of theirs. In narrower gaps those were 1.3%, 7% and 27%, the last mostly in a few cases. Cross-sections typically moved under twofold, but at worst by over 10⁵ (in Ge). By the later, fuller set of those repeats, about one in nine distances between the minima, and one in seven Huang–Rhys factors, moved by 10% or more. Searching 26 crossings in all coordinates changed their barriers by about 20% of their mean, and lowered 5 by over 0.1 eV. In a small cell, VASP's HSE06 repeated 172 sums of the two relaxation energies to 0.3% of their mean in the wider gaps, and to 0.5% in the narrower. In one more it ended in another electronic state, and was 55% higher. A barrier that rests on an extended curve is rough. Searching 61 defects again, with three times the random moves, found a lower state at 7 of their 183 stable charges (4%).", "definitions": "Q is the mass-weighted distance along the straight line from the higher charge's minimum (x = 0) to the lower's (x = 1). A charge's relaxation energy is its energy at the other's structure above its own minimum. Its phonon energy is from the cell's curvature along Q about that minimum, and its Huang–Rhys factor counts the phonons in its relaxation. A barrier on the curves is the least classical energy at which the two states meet, with the carrier at its band's edge. Tunnelling or a crossing off the line can make a real activation energy far lower, and a repulsive centre's field adds to it. Marcus's is (released − λ)²/4λ, for the mean relaxation energy λ, where the two are within twofold. A capture is inverted if it releases more than the final charge's relaxation energy. Light's energies are vertical ones, between the level and that band's edge. They're given where they lie in the gap and both charges keep the carrier on the defect, and don't show that it glows. A width is at half height, for a Gaussian. It takes one vibration along the line for all those in the cell, and so is narrower than they would give wherever soft and stiff ones both take part. A cross-section is for direct capture by many phonons alone, into one final structure, and is the coefficient over √(3kT/m), with the density-of-states mass. It leaves out capture through excited or hydrogen-like states, other vibrations, Auger capture and light, so a real one can be far larger. The carrier is taken to be in its band, though many oxides trap holes by themselves. A host's atom between the sites, with an empty site beside it, has sometimes just swung aside by about 1 Å, with its bonds whole. A small v is a vacancy.", "notes_with_values_in_HSE06_unless_they_name_another_method": ["Some of these results are doubtful; see the notes after them."], "band_gap_eV": {"HSE06": 7.82, "DD-r²SCAN": 10.58, "HISS": 8.97, "r²SCAN": 6.61}, "level_above_valence_band_eV": {"HSE06": 1.88, "DD-r²SCAN": 3.8, "HISS": 2.6, "r²SCAN": 1.05}, "distance_between_the_minima_u½Å": {"HSE06": 4.31, "DD-r²SCAN": 4.62, "HISS": 4.48, "r²SCAN": 4.1}, "longest_move_of_an_atom_Å": {"HSE06": 0.58, "DD-r²SCAN": 0.61, "HISS": 0.6, "r²SCAN": 0.56}, "part_of_each_relaxation_energy_from_ions_beyond_the_cell_eV": 0.33, "states": [{"charge": 0, "net_spin_μB": 1, "structure_in_HSE06": "One B lies 0.61 Å from a 4-fold site of Si, with 3 O at 1.37 Å. One Ge lies on a 4-fold site of Si, with 4 O at 1.72 to 1.77 Å. Those two atoms are 3.72 Å apart.", "relaxation_energy_eV": {"HSE06": 1.01, "DD-r²SCAN": 1.75, "HISS": 1.53, "r²SCAN": 0.55}, "phonon_energy_meV": {"HSE06": 26, "DD-r²SCAN": 27, "HISS": 27, "r²SCAN": 25}, "Huang_Rhys_factor": {"HSE06": 29.0, "DD-r²SCAN": 55.0, "HISS": 47.0, "r²SCAN": 11.0}}, {"charge": -1, "net_spin_μB": 0, "structure_in_HSE06": "One B lies on a 4-fold site of Si, with 4 O at 1.46 to 1.48 Å. One Ge lies on a 4-fold site of Si, with 4 O at 1.69 to 1.75 Å. Those two atoms are 2.92 Å apart.", "relaxation_energy_eV": {"HSE06": 2.38, "DD-r²SCAN": 2.52, "HISS": 2.51, "r²SCAN": 2.19}, "phonon_energy_meV": {"HSE06": 61, "DD-r²SCAN": 62, "HISS": 62, "r²SCAN": 59}, "Huang_Rhys_factor": {"HSE06": 36.0, "DD-r²SCAN": 38.0, "HISS": 38.0, "r²SCAN": 34.0}}], "electron_capture": {"reaction": "B_Si–Ge_Si(0) + e⁻ → B_Si–Ge_Si(-1)", "centre": "neutral", "energy_released_eV": {"HSE06": 5.95, "DD-r²SCAN": 6.78, "HISS": 6.38, "r²SCAN": 5.56}, "barrier_on_the_curves_eV": {"HSE06": "over 2.5", "DD-r²SCAN": "over 2.5", "HISS": "over 2.5", "r²SCAN": "over 2.5"}, "Marcus's_barrier_eV": {"DD-r²SCAN": "over 2.5", "HISS": 2.34}, "emitted_light_eV": {"HSE06": 3.57, "DD-r²SCAN": 4.26, "HISS": 3.86, "r²SCAN": 3.37}, "its_width_at_0_K_eV": {"HSE06": 0.61, "DD-r²SCAN": 0.6, "HISS": 0.6, "r²SCAN": 0.6}, "absorbed_light_that_frees_the_carrier_eV": {"HSE06": 6.96, "DD-r²SCAN": 8.53, "HISS": 7.91, "r²SCAN": 6.11}, "direct_multiphonon_cross_section_at_300_K_cm²": {"HSE06": "under 1e-24", "DD-r²SCAN": "under 1e-24", "HISS": "under 1e-24", "r²SCAN": "under 1e-24"}, "in_HSE06": {"coupling_eV_per_u½Å": 0.0069, "coupling_taken_at": "B_Si–Ge_Si(-1)", "Sommerfeld_factor_at_300_K": 1.0}}, "hole_capture": {"reaction": "B_Si–Ge_Si(-1) + h⁺ → B_Si–Ge_Si(0)", "centre": "attractive", "energy_released_eV": {"HSE06": 1.88, "DD-r²SCAN": 3.8, "HISS": 2.6, "r²SCAN": 1.05}, "barrier_rests_on_an_extended_curve_in": "DD-r²SCAN, HISS and r²SCAN", "barrier_on_the_curves_eV": {"HSE06": "not found, as the level stops moving", "DD-r²SCAN": "1.4 to 2.2, by where the extension begins", "HISS": "0.3 to 0.7, by where the extension begins"}, "Marcus's_barrier_eV": {"DD-r²SCAN": 0.32, "HISS": 0.04}, "emitted_light_eV": {"HSE06": 0.86, "DD-r²SCAN": 2.05, "HISS": 1.06, "r²SCAN": 0.5}, "its_width_at_0_K_eV": {"HSE06": 0.49}, "absorbed_light_that_frees_the_carrier_eV": {"HSE06": 4.25, "DD-r²SCAN": 6.32, "HISS": 5.11, "r²SCAN": 3.23}, "doubts_on_the_cross_section": "An attractive centre often captures much faster through its hydrogen-like states. A value over 1.0e-14 cm² passes what s-wave scattering allows at 300 K, so it only shows that the capture is very fast.", "direct_multiphonon_cross_section_at_300_K_cm²": {"r²SCAN": 1.4e-13}, "in_HSE06": {"coupling_eV_per_u½Å": 0.011, "coupling_taken_at": "B_Si–Ge_Si(0)", "Sommerfeld_factor_at_300_K": 63.0}}, "agreement_between_methods": {"the_level_lies": {"in the gap's lower half": "HSE06, DD-r²SCAN, HISS and r²SCAN"}, "the_electron's_capture_is": {"inverted": "HSE06, DD-r²SCAN, HISS and r²SCAN"}, "the_hole's_capture_is": {"inverted": "HSE06, DD-r²SCAN, HISS and r²SCAN"}, "range_of_λ_among_the_hybrids_as_percent_of_its_mean": 23}, "atoms_in_HSE06": {"orbital_that_takes_the_carrier": "By Löwdin's projections at x = 0.4 and one k-point, which can make like atoms differ, it has 85% on O7 (mostly p), and 0% on the half of the atoms that is furthest from the defect.", "bonds_and_near_distances_that_change_most_Å_from_0_to_-1": ["O7–B1 2.324 → 1.481", "O1–B1 1.368 → 1.464", "O2–B1 1.369 → 1.464", "O3–B1 1.372 → 1.466", "O7–Ge1 1.772 → 1.693", "O2–Si1 1.616 → 1.583"], "columns": "atom | place at x = 0, in Å from the defect's middle | move to x = 1, in Å | moments at x = 0 and 1, in μB | Bader charges likewise", "nearest_atoms": ["B1 | 1.47 0.24 -1.12 | -0.37 -0.21 0.39 | 0.00 0.00 | 2.46 2.46", "Ge1 | -1.47 -0.24 1.12 | 0.22 0.02 -0.13 | 0.04 0.00 | 2.60 2.62", "O1 | 2.49 0.35 -0.21 | -0.04 -0.09 -0.01 | 0.01 0.00 | -1.66 -1.65", "O2 | 0.72 1.36 -1.38 | -0.18 -0.06 0.16 | 0.00 0.00 | -1.65 -1.65", "O3 | 1.27 -0.88 -1.89 | -0.17 -0.07 0.07 | 0.01 0.00 | -1.65 -1.65", "O4 | -2.15 -1.72 1.67 | 0.23 0.04 0.01 | 0.00 0.00 | -1.49 -1.52", "O5 | -1.36 0.92 2.38 | 0.03 0.01 -0.08 | 0.02 0.00 | -1.48 -1.51", "O6 | -2.40 0.37 -0.19 | 0.00 -0.02 0.00 | 0.00 0.00 | -1.48 -1.51", "O7 | 0.18 -0.65 0.60 | 0.13 0.13 -0.20 | 0.90 0.00 | -0.66 -1.41", "Si1 | -0.29 2.00 -2.47 | 0.00 -0.04 0.08 | 0.00 0.00 | 3.35 3.34"]}, "curves_in_HSE06": {"columns": "x | Q in u½Å | the cell's energy in eV above its own minimum, of B_Si–Ge_Si(0) | of B_Si–Ge_Si(-1). Brackets mark a point that the curve leaves out, as one charge's electrons are changing their state there or before it, and a dash one that wasn't obtained.", "points": ["-1.19 | -5.10 | 2.591 | 6.494", "-0.88 | -3.79 | 1.404 | 4.948", "-0.59 | -2.55 | 0.615 | 3.771", "-0.32 | -1.39 | 0.174 | 2.894", "0.00 | 0.00 | 0.000 | 2.047", "0.20 | 0.86 | 0.056 | 1.576", "0.40 | 1.72 | 0.203 | 1.108", "0.60 | 2.58 | 0.393 | 0.638", "0.80 | 3.44 | 0.556 | 0.213", "1.00 | 4.31 | 0.682 | 0.000", "1.18 | 5.06 | 1.066 | 0.311", "1.24 | 5.32 | 1.373 | 0.626", "1.33 | 5.72 | (2.171) | 1.456", "1.41 | 6.07 | (3.347) | 2.675"]}, "host_crystal": {"primitive_cell_Å": ["4.9192 0.0000 0.0000", "-2.4596 4.2602 0.0000", "0.0000 0.0000 5.4160"], "supercell_matrix": [[-2, 1, 0], [-2, -3, 0], [2, 1, 2]], "nearest_image_Å": 13, "means_over_directions_in_r²SCAN": {"optical_permittivity": 2.4, "static_permittivity": 4.5, "mean_longitudinal_optical_phonon_meV": 124}, "masses_of_one_band_and_valley_in_HSE06": {"electron": {"density_of_states": 0.49, "harmonic_mean": 0.49}, "hole": {"density_of_states": 4.2, "harmonic_mean": 3.0}}}, "notes_on_the_results": {"notes_with_values_in_HSE06_unless_they_name_another_method": ["In HSE06 the level stops moving along the line before it reaches the valence band. An excited state, which an extended curve may follow, or other motions could still take it there, so this doesn't show that holes are captured slowly.", "In HSE06 the carrier moves to other atoms on the way to the valence band, and the curves follow it. Its first orbital might still reach the band.", "In DD-r²SCAN and HISS the range of the hole's barrier includes an extension from a point at which two orbitals seem to mix, which tends to be too high.", "In DD-r²SCAN and HISS the carrier changes its orbital on the defect between the minima. The curves keep to one orbital, so barriers beyond that change are less sure.", "In DD-r²SCAN an atom moves by over 0.6 Å, so one straight vibration describes the change only roughly.", "In r²SCAN the relaxation energy of B_Si–Ge_Si(0) is from a calculated point that the curves leave out, where the carrier has partly spread. The extended curve passes above it, at 0.63 eV, since the spreading lowers that point and the extension can overshoot, so the hole's barrier is rough.", "A level that involves a strongly relaxed state can depend on the cell. "]}, "run_times": ["HSE06 relaxation and search for lower electronic states in our DFT code, 3 runs (144 atoms): 25 to 30 s each on one H100.", "HSE06 in our DFT code: both charges' relaxations, the points of both curves, and the searches for lower electronic states (144 atoms): 159 s on one H100.", "HSE06 relaxation of the perfect supercell, and band edges in the primitive cell, in our DFT code (144 atoms): 15 s on one H200.", "HSE06 electron–phonon couplings with the band edges in our DFT code (144 atoms): 120 s on one H100.", "DD-r²SCAN in our DFT code: both charges' relaxations, the points of both curves, and the searches for lower electronic states (144 atoms): 240 s on one H100.", "DD-r²SCAN relaxation of the perfect supercell, and band edges in the primitive cell, in our DFT code (144 atoms): 14 s on one H200.", "HISS in our DFT code: both charges' relaxations, the points of both curves, and the searches for lower electronic states (144 atoms): 206 s on one H100.", "HISS relaxation of the perfect supercell, and band edges in the primitive cell, in our DFT code (144 atoms): 24 s on one H200.", "r²SCAN in our DFT code: both charges' relaxations, the points of both curves, and the searches for lower electronic states (144 atoms): 745 s on 32 vCPUs (AMD EPYC 9755).", "r²SCAN relaxation of the perfect supercell, and band edges in the primitive cell, in our DFT code (144 atoms): 10 s on 32 vCPUs (AMD EPYC)."]}